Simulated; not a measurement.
{"material": "I4₁md NbP(001) on P-6m2 LiPd(0001)", "family": "joints between two conductors", "design": {"substrate": "LiPd", "film": "NbP", "fit": 1}, "method": "One abrupt interface between two stoichiometric slabs in vacuum, at 0 K, with the film strained to the substrate. Indices are on the axes of each space group's standard setting. Each crystal was relaxed beforehand in r²SCAN+rVV10 in VASP. The learned potential PET-MAD ranked its faces and endings, and with D3 chose the arrangement, and but for magnetic metals and some other magnets set the film's thinning and inner displacements and each slab's far face, which DFT holds as they are. On earlier builds of our DFT code (PAW, 480 eV, dipole correction), r²SCAN+rVV10 first relaxed up to 6 Å on each side of the interface, and the same atoms of each slab alone, for up to three pairs of endings. The reported pair is the one that then had the highest work of separation less the cost of its two cuts, which is the potential's less what the bare slabs gain in DFT. The (001) of NbP is cut with its metal outermost. Wherever its bare slab's outer plane isn't yet wholly of P, the method starts that slab again with its outer bilayer slid and turned over, so that each Nb lies over an atom of P in the next bilayer, and each P over one of Nb. The film is then joined to the substrate again. PET-MAD, with D3, tries 48 placings of the two relaxed slabs as rigid bodies, and r²SCAN+rVV10 relaxes the best. That cell ends 0.30 J/m² below the first, so it's reported, and its positions from the learned potential are that placing's. In the reported joined cell, NbP's outer plane is wholly of P. The other bare slab is the search's own, and may not be its lowest.", "check_against_measurements": {"summary": "The works were compared with published values for 30 pairs. The 6 pairs of solid elements, whose values rest on estimated surface energies, were 0.27 J/m² off (root mean square), but the 24 of a metal on a carbide, nitride or boride, mostly measured as liquid drops and then raised by 28% (the median by which the solid metals' calculated surface energies exceed their liquids' measured surface tensions), were 1.3 J/m² too high on average, and their differences hardly beat predicting none (1.15 against 1.26 J/m²). The work functions of 41 faces, nearly all of elements, were 0.31 eV off, and 0.11 eV too low on average. Works between other compounds, and the distance, are unchecked. About a fifth of the library was added after this comparison: most of its magnets, ordered alloys and semimetals, every crystal of over 24 atoms, and those with Pr, Nd or a noble gas.", "properties": {"work of separation": {"bar": "missed, with an error in a change of 1.18 J/m², against a bar of 0.45 and 1.44 for predicting no change", "least_change_taken_as_resolved": "1.45 J/m²"}, "contact potential": {"bar": "missed, with an error in a change of 0.41 eV, against a bar of 0.30 and 0.82 for predicting no change", "least_change_taken_as_resolved": "0.45 eV"}}}, "warnings": ["Nothing tests how far the two crystals would react in time, or whether this interface could be grown. Other faces, endings or oxygen contents can give very different values."], "caution": "Some of these results are doubtful; see the notes after them.", "substrate": {"formula": "LiPd", "space_group": "P-6m2", "lattice_lengths_A": [2.76, 2.76, 4.127], "face": "(0001)", "cells_in_the_ending": 1, "outer_planes_before_relaxing": "Pd, Li at 2.1 Å", "on_the_relaxed_bare_face": "each element's outermost atom lies at a depth of 0.0 Å for Pd and 2.0 Å for Li", "bare_work_function_eV": 5.23}, "film": {"formula": "NbP", "space_group": "I4_1md", "lattice_lengths_A": [3.334, 3.334, 11.399], "face": "(001)", "cells_in_the_ending": 1, "outer_planes_before_relaxing": "Nb, P at 0.9 Å, Nb at 2.8 Å", "on_the_relaxed_bare_face": "each element's outermost atom lies at a depth of 0.0 Å for P and 0.9 Å for Nb", "note": "The lattice lengths are the unstrained crystal's, and the bare levels the strained film's.", "bare_work_function_eV": 4.59}, "fit": "3 cells of NbP(001) on 5 of LiPd(0001), in 33.0 Å² and 60 atoms; the film is strained by +1.4% and −2.4% in the plane and +0.6% along its normal", "values": {"work_of_separation_J_per_m2": 2.72, "shortest_distance_across_A": 2.33, "contact_potential_eV": -0.64}, "standard_errors": {}, "definitions": {"work_of_separation_J_per_m2": "The energy to part the interface into two relaxed slabs, with the film still strained.", "shortest_distance_across_A": "The shortest distance between an atom of the substrate and one of the film.", "contact_potential_eV": "The film's work function less the substrate's, on the bare faces that join."}, "search": ["the learned potential PET-MAD, with D3's dispersion, relaxed 32 placings of 2 pairs of endings, and has a work of separation of 4.41 J/m² for the first joined cell, against its own bare slabs", "LiPd ends, before relaxing and in one cell of its face, in Pd, Li at 2.1 Å", "NbP ends, before relaxing and in one cell of its face, in Nb, P at 0.9 Å, Nb at 2.8 Å"], "other_endings": [], "bonding": "shortest distance across 2.33 Å (P–Pd, the film's atom first); contacts within 1.17 times their covalent radii and 0.7 Å of both atoms' shortest: P–Pd 21.2 per nm² at 2.33–2.49 Å, Nb–Pd 6.1 per nm² at 3.02 Å", "structure": {"cell_A": [[0.0, 4.781, 0.0], [-6.901, -2.39, 0.0], [0.0, 0.0, 38.4]], "symbols": "Li Pd Li Pd Li Pd Li Pd Li Pd Li Pd Li Pd Li Pd Li Pd Li Pd Li Pd Li Pd Li Pd Li Pd Li Pd P Nb P Nb P Nb P Nb P Nb P Nb P Nb P Nb P Nb P Nb P Nb P Nb P Nb P Nb P Nb", "substrate_atoms": 30, "positions_from_the_learned_potential_A": [[-5.52, -0.01, 7.12], [-5.52, 1.59, 9.03], [-5.52, -0.0, 11.08], [-5.51, 1.59, 13.1], [-5.51, 0.0, 15.22], [-5.51, 1.61, 17.19], [-2.76, -0.01, 7.12], [-2.76, 1.59, 9.03], [-2.76, -0.0, 11.08], [-2.75, 1.59, 13.1], [-2.75, 0.01, 15.22], [-2.75, 1.6, 17.18], [-4.14, 2.38, 7.12], [-4.14, -0.8, 9.03], [-4.14, 2.39, 11.08], [-4.13, -0.8, 13.1], [-4.13, 2.39, 15.22], [-4.13, -0.79, 17.19], [-6.9, 2.38, 7.12], [-0.0, 1.59, 9.03], [-6.9, 2.39, 11.08], [-6.89, -0.8, 13.1], [-6.89, -2.38, 15.22], [-6.89, -0.79, 17.19], [-1.38, 2.38, 7.12], [-1.38, 3.98, 9.03], [-1.38, 2.39, 11.08], [-1.37, 3.98, 13.1], [-1.37, 2.4, 15.22], [-1.37, 3.99, 17.19], [-1.62, 4.0, 31.28], [-1.62, 1.61, 30.37], [-0.47, 2.8, 28.43], [-0.47, 0.41, 27.46], [-1.62, 1.6, 25.57], [-1.62, 3.99, 24.61], [-2.77, 2.8, 22.71], [-2.77, 0.41, 21.82], [-2.77, 0.41, 19.1], [-0.47, 0.41, 19.97], [-6.22, -0.78, 31.28], [-6.22, 1.61, 30.37], [-5.07, 2.8, 28.43], [-5.07, 0.41, 27.46], [-6.22, 1.6, 25.57], [-6.22, -0.79, 24.61], [-0.47, 0.41, 22.71], [-0.47, 2.8, 21.82], [-0.47, 2.8, 19.1], [-2.77, 2.8, 19.97], [-3.92, 1.61, 31.28], [-3.92, -0.78, 30.37], [-2.77, 0.41, 28.43], [-2.77, 2.8, 27.46], [-3.92, -0.79, 25.57], [-3.92, 1.6, 24.61], [-5.07, 0.41, 22.71], [-5.07, 2.8, 21.82], [-5.07, 2.8, 19.1], [-5.07, 0.41, 19.97]], "relaxed_positions_A": [[-5.52, -0.01, 7.12], [-5.52, 1.59, 9.03], [-5.52, -0.0, 11.08], [-5.51, 1.59, 13.12], [-5.46, -0.02, 15.17], [-5.53, 1.62, 17.22], [-2.76, -0.01, 7.12], [-2.76, 1.59, 9.03], [-2.76, -0.0, 11.08], [-2.75, 1.59, 13.13], [-2.76, -0.03, 15.17], [-2.77, 1.63, 17.12], [-4.14, 2.38, 7.12], [-4.14, -0.8, 9.03], [-4.14, 2.39, 11.08], [-4.12, -0.8, 13.1], [-4.18, 2.42, 15.16], [-4.14, -0.76, 17.42], [-6.9, 2.38, 7.12], [-0.0, 1.59, 9.03], [-6.9, 2.39, 11.08], [-6.88, -0.8, 13.12], [-6.94, -2.41, 15.17], [-6.88, -0.77, 17.2], [-1.38, 2.38, 7.12], [-1.38, 3.98, 9.03], [-1.38, 2.39, 11.08], [-1.37, 3.98, 13.1], [-1.33, 2.41, 15.16], [-1.39, 4.02, 17.4], [-1.62, 4.0, 31.36], [-1.62, 1.61, 30.45], [-0.47, 2.8, 28.51], [-0.47, 0.41, 27.54], [-1.62, 1.6, 25.65], [-1.62, 3.99, 24.69], [-2.77, 2.8, 22.78], [-2.77, 0.41, 21.9], [-2.77, 0.4, 19.12], [-0.47, 0.41, 20.03], [-6.22, -0.78, 31.36], [-6.22, 1.61, 30.45], [-5.07, 2.8, 28.51], [-5.07, 0.41, 27.54], [-6.22, 1.6, 25.65], [-6.22, -0.79, 24.69], [-0.47, 0.41, 22.78], [-0.47, 2.8, 21.91], [-0.45, 2.79, 19.16], [-2.76, 2.79, 20.02], [-3.92, 1.61, 31.36], [-3.92, -0.78, 30.45], [-2.77, 0.41, 28.51], [-2.77, 2.8, 27.54], [-3.92, -0.79, 25.65], [-3.92, 1.6, 24.69], [-5.07, 0.4, 22.79], [-5.07, 2.8, 21.92], [-5.08, 2.79, 19.19], [-5.07, 0.41, 20.05]], "largest_force_eV_per_A": 0.053}, "notes_on_the_results": {"warnings": ["The joined cell has rearranged, moving an atom of Nb in NbP by 2.0 Å, and another search could end elsewhere.", "Alone, the slab of NbP has rearranged, moving an atom of Nb by 2.0 Å, much as in the joined cell. Its bare levels are that slab's, and the work is measured against it.", "The new slab is one more start, and not a search of the face's reconstructions, and the second joined cell is one more placing. A lower joined cell would have a higher work, and could have another line-up and dipole. The comparison with measurements had each search's own bare slabs and joined cell, so it doesn't test a work that is found this way."]}, "run_times": ["structure search with the learned potential PET-MAD and D3 (60 atoms): 83 s on 16 vCPUs (AMD EPYC).", "r²SCAN+rVV10 relaxation of a slab in our DFT code, 3 runs (30 to 60 atoms): 44 to 80 s each on 16 vCPUs (AMD EPYC, Intel Xeon).", "r²SCAN+rVV10 single point of a slab in our DFT code, 3 runs (30 to 60 atoms): 26 to 131 s each on 16 vCPUs (AMD EPYC, Intel Xeon).", "r²SCAN+rVV10 single point of a slab in our DFT code, 5 runs (30 to 60 atoms): 27 to 330 s each on 8 vCPUs (AMD EPYC, Intel Xeon).", "r²SCAN+rVV10 relaxation of a slab in our DFT code, 2 runs (30 to 60 atoms): 44 to 57 s each on 8 vCPUs (AMD EPYC).", "search of a film's placings with the learned potential PET-MAD and D3 (60 atoms): 38 s on 16 vCPUs (Intel Xeon)."]}